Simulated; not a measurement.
{"formula": "La3Ga5ZrO14", "space_group": "P321", "property": "second-order optical susceptibility", "method": {"name": "r²SCAN perturbation theory to third order, for the electrons at low frequency with the ions held", "program": "The DFT code, with our own scripts for the figures over directions", "known_error": "In our tests on 17 crystals with gaps over 1.5 eV in r²SCAN, a main entry was typically 15% from the one measured with infrared light and at worst 3 times it, in NaNO₂, and small entries were far rougher."}, "notes": ["The response has local fields but no excitons, and keeps r²SCAN's own gap, which is about 4.5 eV on its k-mesh, though a mesh can miss the band edges.", "d is half of χ⁽²⁾, in Voigt's notation with x along a and z along c. Symmetry, and Kleinman's at low frequency, gives the entries that aren't listed, and all change sign in the inverted crystal.", "A powder's d is Kurtz and Perry's root mean square over orientations, which ignores phase matching. The largest d is a size, without its sign.", "Miller's ratio is the powder's d over the cube of the mean linear susceptibility.", "The remaining notes are on the crystal's structure and ground state.", "The gap in r²SCAN is typically 20 to 30% too narrow, by our tests."], "values": {"powder_d_pm_per_V": 1.42, "largest_d_with_pump_and_harmonic_polarised_alike_pm_per_V": 2.05, "light_polarised_for_that_d": "along a", "d_pm_per_V": {"d11": -2.05}, "refractive_indices_for_light_polarised": {"across c": 1.957, "along c": 1.983}, "miller_ratio_pm_per_V": 0.06}, "structure": {"cell": {"a": 8.301, "c": 5.168}, "sites": [["La", "3e", 0.4267, 0, 0], ["Ga", "2d", "1/3", "2/3", 0.469], ["Ga", "3f", 0.7529, 0, 0.5], ["Zr", "1a", 0, 0, 0], ["O", "2d", "1/3", "2/3", 0.818], ["O", "6g", 0.083, 0.2295, 0.7551], ["O", "6g", 0.1467, 0.6875, 0.3032]], "relaxed_in": "r²SCAN", "starting_structure": "a calculated one from the Materials Project"}, "ground_state": {"method": "r²SCAN", "program": "dft", "energy_above_hull_meV_per_atom": 4, "magnetic_order": "none"}, "run_times": {"this_property": ["r²SCAN DFPT Raman tensors and χ⁽²⁾ with their ground state (23 atoms, 12 k-points, 36-point k-mesh for the density and further k-points of its own for the field's response): 95 s on 16 vCPUs (AMD EPYC)."]}}